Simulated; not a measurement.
{"formula": "ErO(OH)", "space_group": "P2_1/m", "property": "refractive index and optical absorption", "method": {"name": "r²SCAN by independent particles, moved to HSE06's gap, without excitons, local fields, phonons or spin–orbit coupling", "program": "our DFT code"}, "notes": ["The 4f electrons of Er are held in the core, so every transition from or to them is missing, and the real crystal can absorb light below these onsets.", "The remaining notes are on the crystal's structure and ground state.", "Er is calculated as trivalent, with its 4f electrons held in the core, so their moment and levels are left out. Its PAW file is pslibrary's, regenerated with an added f projector that was set by agreement with VASP.", "The gap in r²SCAN is usually too narrow, but the 4f levels that are left out, above all Pr's and Tb's, can really lie inside a wide gap, and make the real one narrower still."], "values": {"refractive_index_at_long_wavelengths": 1.83, "electronic_permittivity": 3.34, "refractive_index_at_589_nm": 1.85, "refractive_index_at_589_nm_by_polarisation": {"perpendicular to the ab plane": 1.82, "along b": 1.87, "along a": 1.87}, "birefringence_at_long_wavelengths": 0.048, "birefringence_at_589_nm": 0.049, "abbe_number": 54, "onset_of_direct_absorption_at_1_per_μm_eV": 6.26, "onset_above_band_gap_eV": 0.54, "onset_of_direct_absorption_at_10_per_μm_eV": 6.7, "direct_absorption_at_589_nm_per_μm": 0, "efficiency_of_an_ideal_solar_cell_0.5_μm_thick_by_direct_absorption_percent": 0.0}, "structure": {"cell": {"a": 4.26, "b": 3.579, "c": 5.88, "beta": 109.17}, "sites": [["Er", "2e", 0.1671, 0.25, 0.3112], ["O", "2e", 0.7332, 0.25, 0.4478], ["O", "2e", 0.7504, 0.25, 0.9378], ["H", "2e", 0.5176, 0.25, 0.9195]], "relaxed_in": "r²SCAN", "starting_structure": "a calculated one from the Materials Project"}, "ground_state": {"method": "r²SCAN", "program": "our DFT code", "energy_above_hull_meV_per_atom": 0, "magnetic_order_without_4f_moments": "none"}, "notes_on_the_results": {"notes": ["Every transition is moved up by 1.01 eV, which makes the least direct gap 5.77 eV, as in HSE06. The band gap in HSE06 is 5.72 eV, and without phonons nothing is absorbed between the two.", "The transition across r²SCAN's least direct gap, at Γ, is weak: its Kane energy 2|p|²/m is 0.77 eV, as a mean over polarisations. The first transition at that point whose mean Kane energy is 1 eV or more lies 0.49 eV higher.", "Direct absorption that is under 1 per μm, but can still matter in a thick piece, begins at the least direct gap of 5.77 eV.", "Some polarisation reaches 1 per μm at 5.84 eV, and at 6.51 eV all of them do, a spread of 0.68 eV. The first polarisation lies along a and the last nearly perpendicular to the ab plane, 88° apart.", "Up to 13 eV, the mean ε₂, smoothed, has peaks of 4.6 at 9.9 eV and 5.6 at 12.4 eV.", "The onsets share the error of HSE06's gap. In our tests on crystals other than halides to which it gave 4 to 6 eV, HSE06 missed 14 measured band gaps by 0.4 eV on average, nearly always too narrow, and 28 edges of absorption by as much, either way."], "on_the_method": {"known_error": "We have no test with 4f electrons held in the core, and in our tests on 54 other crystals with direct gaps over 1.2 eV, it missed the refractive index measured below the gap by 3% on average."}}, "run_times": {"this_property": ["Our DFT code, HSE06 single point with band energies (8 atoms, 80 k-points, bands at 2 k-points): 22 s on 16 vCPUs (AMD EPYC).", "Our DFT code, r²SCAN single point with independent-particle optics, 2 runs (8 atoms, 210 k-points): 9 s (1 k-point for the optics, 25 empty bands) and 75 s (31 empty bands) on 4 vCPUs (AMD EPYC).", "Together these used 11 vCPU-minutes."]}}